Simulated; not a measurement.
{"formula": "SrPt5P2", "space_group": "Immm", "property": "plasma frequency and Fermi velocity", "method": {"name": "r²SCAN", "program": "The DFT code and BoltzTraP2 26.3.1", "known_error": "In our tests on 28 metals, its plasma frequencies missed the measured ones by 13% in the median and were mostly too high, most of all in the magnets Fe and FeSn, at 1.7 and 2.6 times the measured."}, "notes": ["BoltzTraP2 interpolated the bands from 13200 irreducible k-points. The sums over the Fermi surface are at 300 K, without spin–orbit coupling. The plasma frequency is Drude's, unscreened. All electrons are taken to have one mean free path λ, which isn't calculated. Correlations that make electrons heavier are left out."], "values": {"plasma_frequency_eV": 3.14, "rms_fermi_velocity_1e5_m_per_s": 3.36, "resistivity_times_mean_free_path_1e-16_ohm_m2": 19.5, "lowest_plasma_frequency_eV": 2.82, "highest_plasma_frequency_eV": 3.41, "resistivity_times_mean_free_path_along_best_axis_1e-16_ohm_m2": 17.0, "resistivity_times_mean_free_path_along_worst_axis_1e-16_ohm_m2": 21.7}, "structure": {"cell": {"a": 4.166, "b": 6.915, "c": 9.468}, "sites": [["Sr", "2a", 0, 0, 0], ["Pt", "2d", 0.5, 0, 0.5], ["Pt", "8l", 0, 0.2031, 0.3481], ["P", "4j", 0.5, 0, 0.2541]], "relaxed_in": "r²SCAN", "starting_structure": "a calculated one from the Alexandria database"}, "ground_state": {"method": "r²SCAN", "program": "dft", "energy_above_hull_meV_per_atom": 101, "magnetic_order": "none"}, "notes_on_the_results": {"notes": ["The plasma frequency is 3.41 eV along b, 3.16 along c and 2.82 along a, with a root mean square of 3.14. On their own k-mesh, these sums have 0.57 states per eV and atom at the Fermi level.", "The resistivity times λ is 17.0 × 10⁻¹⁶ Ω m² along b, 20.4 along c and 21.7 along a, with a harmonic mean of 19.5."]}, "run_times": {"this_property": ["r²SCAN single point with band energies (8 atoms, 360 k-points, bands at 102 k-points): 21 s on 4 vCPUs (Intel Xeon).", "r²SCAN single point with band energies, 22 runs (8 atoms, 360 k-points): from 9 s (bands at 320 k-points) to 34 s (bands at 1,467 k-points) on 16 vCPUs, summing to 6.5 min.", "BoltzTraP2, band interpolation and Boltzmann transport, 4 runs (8 atoms, 5 bands): from 4 s (102 irreducible k-points) to 15 s (1,719 irreducible k-points) on 4 vCPUs (AMD EPYC), summing to 28 s.", "BoltzTraP2, band interpolation and Boltzmann transport, 2 runs (8 atoms, 5 bands): 2.0 min (4,508 irreducible k-points) and 10 min (13,200 irreducible k-points) on 32 vCPUs.", "Together these used 8.4 vCPU-hours."]}}